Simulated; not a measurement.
{"series": "Wet etching by H₂O₂, as an oxidant, with 3 further water molecules: Si(SiH₃)–SiH₃, with H or OH on the centre", "what_changes": "the number of OH groups on the centre", "about": "These values are gathered from the members' own records, and the series may have further members that aren't given here. A pair of members is compared in the methods that have both. The methods disagree on it if two put it in opposite orders, each by more than any stated margin, and it's otherwise too close to tell if one is within that margin. Signs are counted likewise. A percentage is null where the mean size is within the margin. Agreement between methods doesn't show that they're right.", "quantities": [{"quantity": "the free-energy barrier at 25 °C, in kJ/mol, as the largest rise from the separate reactants, their complex or an intermediate", "methods_and_checks": ["Each cluster is a free molecule, whose name gives the bond that breaks after a dash, or as atoms 1 and 2 of its SMILES, and one step's rate isn't a film's etch rate. The functionals' values are def2-TZVPD single points by PySCF 2.15.1, in SMD water unless another continuum is named, on B3LYP-D4's structures, which a learned potential proposed, and with B3LYP-D4's vibrations. Any CCSD(T) is Psi4 1.11's DLPNO, with MP2's correction to the basis limit and ωB97M-V's solvation. The separate reactants are the cluster alone, and the etchant with its waters, each at 1 mol/L but for water, which is pure. Every method's barrier is along the path whose top is the lowest found by ωB97M-V, though it may start from a minimum beside that path, and every method's highest free energy is on that same path, which needn't be the lowest by the other methods. These calculations missed their check against measurements. ωB97M-V's barriers are 13 kJ/mol (17%) off on average for molecules in water, and order 49 of 53 clearly different pairs rightly, but its differences are about as far off as the measured ones are large. Against films' etch rates it's 27 kJ/mol (30%) off for Si, Ge and their compounds, and 44 (54%) too low for metals' oxides. It orders only 24 of 35 clear pairs of films rightly, and wrongly makes nitride faster than silica in dilute HF, and Ge slower than Si in H₂O₂.", "In our oxidations by peroxides, ωB97M-V is on average 14 kJ/mol (about 12% of the barrier) above CCSD(T) at 100 highest saddles whose O–O is over 1.7 Å, by up to 49, but on average level with it at 292 shorter ones. So a barrier with a long O–O is probably too high, and its choice between two mechanisms with unlike O–O lengths is unreliable.", "The products' complex is the lowest oxidised form that was found, which may lie further steps beyond the last saddle."], "members": [{"member": "SiH₂(SiH₃)–SiH₃", "note": "Oxidation in several steps.", "ωB97M-V": 134.6, "PBE0-D3(BJ)": 119.3, "r²SCAN-D4": 95.1, "LC-ωPBE-D3(BJ)": 153.9, "CCSD(T)": 140.4, "ωB97M-V in C-PCM": 144.3}, {"member": "SiH(SiH₃)(OH)–SiH₃", "note": "Oxidation in one step. Its record lists a doubt.", "ωB97M-V": 107.2, "PBE0-D3(BJ)": 95.0, "r²SCAN-D4": 63.5, "LC-ωPBE-D3(BJ)": 126.9, "CCSD(T)": 106.5, "ωB97M-V in C-PCM": 111.1}, {"member": "Si(SiH₃)(OH)₂–SiH₃", "note": "Oxidation in several steps.", "ωB97M-V": 86.6, "PBE0-D3(BJ)": 78.3, "r²SCAN-D4": 63.0, "LC-ωPBE-D3(BJ)": 106.0, "CCSD(T)": 93.3, "ωB97M-V in C-PCM": 88.0}], "agreement": {"margin": 4.0, "all methods": {"on_each_member's_sign": {"agree": 3, "disagree": 0}, "on_each_pair's_order": {"agree": 2, "disagree": 0, "too_close_to_tell": 1}}, "PBE0-D3(BJ) against ωB97M-V": {"on_each_member's_sign": {"agree": 3, "disagree": 0}, "on_each_pair's_order": {"agree": 3, "disagree": 0}, "mean_difference": -11.9, "mean_absolute_difference_as_percent_of_the_mean_size": 10.9, "mean_absolute_difference_in_changes_between_members_as_percent_of_their_mean_size": 14.6}, "r²SCAN-D4 against ωB97M-V": {"on_each_member's_sign": {"agree": 3, "disagree": 0}, "on_each_pair's_order": {"agree": 2, "disagree": 0, "too_close_to_tell": 1}, "mean_difference": -35.6, "mean_absolute_difference_as_percent_of_the_mean_size": 32.5, "mean_absolute_difference_in_changes_between_members_as_percent_of_their_mean_size": 41.9}, "LC-ωPBE-D3(BJ) against ωB97M-V": {"on_each_member's_sign": {"agree": 3, "disagree": 0}, "on_each_pair's_order": {"agree": 3, "disagree": 0}, "mean_difference": 19.5, "mean_absolute_difference_as_percent_of_the_mean_size": 17.8, "mean_absolute_difference_in_changes_between_members_as_percent_of_their_mean_size": 0.8}, "CCSD(T) against ωB97M-V": {"on_each_member's_sign": {"agree": 3, "disagree": 0}, "on_each_pair's_order": {"agree": 3, "disagree": 0}, "mean_difference": 3.93, "mean_absolute_difference_as_percent_of_the_mean_size": 4.0, "mean_absolute_difference_in_changes_between_members_as_percent_of_their_mean_size": 15.4}, "ωB97M-V in C-PCM against ωB97M-V": {"on_each_member's_sign": {"agree": 3, "disagree": 0}, "on_each_pair's_order": {"agree": 3, "disagree": 0}, "mean_difference": 5.0, "mean_absolute_difference_as_percent_of_the_mean_size": 4.6, "mean_absolute_difference_in_changes_between_members_as_percent_of_their_mean_size": 17.3}}}, {"quantity": "the path's highest free energy above the separate reactants at 25 °C, in kJ/mol", "methods_and_checks": ["Each cluster is a free molecule, whose name gives the bond that breaks after a dash, or as atoms 1 and 2 of its SMILES, and one step's rate isn't a film's etch rate. The functionals' values are def2-TZVPD single points by PySCF 2.15.1, in SMD water unless another continuum is named, on B3LYP-D4's structures, which a learned potential proposed, and with B3LYP-D4's vibrations. Any CCSD(T) is Psi4 1.11's DLPNO, with MP2's correction to the basis limit and ωB97M-V's solvation. The separate reactants are the cluster alone, and the etchant with its waters, each at 1 mol/L but for water, which is pure. Every method's barrier is along the path whose top is the lowest found by ωB97M-V, though it may start from a minimum beside that path, and every method's highest free energy is on that same path, which needn't be the lowest by the other methods. These calculations missed their check against measurements. ωB97M-V's barriers are 13 kJ/mol (17%) off on average for molecules in water, and order 49 of 53 clearly different pairs rightly, but its differences are about as far off as the measured ones are large. Against films' etch rates it's 27 kJ/mol (30%) off for Si, Ge and their compounds, and 44 (54%) too low for metals' oxides. It orders only 24 of 35 clear pairs of films rightly, and wrongly makes nitride faster than silica in dilute HF, and Ge slower than Si in H₂O₂.", "In our oxidations by peroxides, ωB97M-V is on average 14 kJ/mol (about 12% of the barrier) above CCSD(T) at 100 highest saddles whose O–O is over 1.7 Å, by up to 49, but on average level with it at 292 shorter ones. So a barrier with a long O–O is probably too high, and its choice between two mechanisms with unlike O–O lengths is unreliable.", "The products' complex is the lowest oxidised form that was found, which may lie further steps beyond the last saddle."], "members": [{"member": "SiH₂(SiH₃)–SiH₃", "ωB97M-V": 134.6, "PBE0-D3(BJ)": 119.3, "r²SCAN-D4": 95.1, "LC-ωPBE-D3(BJ)": 153.9, "CCSD(T)": 140.4, "ωB97M-V in C-PCM": 144.3}, {"member": "SiH(SiH₃)(OH)–SiH₃", "ωB97M-V": 107.2, "PBE0-D3(BJ)": 95.0, "r²SCAN-D4": 63.5, "LC-ωPBE-D3(BJ)": 126.9, "CCSD(T)": 106.5, "ωB97M-V in C-PCM": 111.1}, {"member": "Si(SiH₃)(OH)₂–SiH₃", "ωB97M-V": 86.6, "PBE0-D3(BJ)": 78.3, "r²SCAN-D4": 63.0, "LC-ωPBE-D3(BJ)": 106.0, "CCSD(T)": 93.3, "ωB97M-V in C-PCM": 88.0}], "agreement": {"margin": 4.0, "all methods": {"on_each_member's_sign": {"agree": 3, "disagree": 0}, "on_each_pair's_order": {"agree": 2, "disagree": 0, "too_close_to_tell": 1}}, "PBE0-D3(BJ) against ωB97M-V": {"on_each_member's_sign": {"agree": 3, "disagree": 0}, "on_each_pair's_order": {"agree": 3, "disagree": 0}, "mean_difference": -11.9, "mean_absolute_difference_as_percent_of_the_mean_size": 10.9, "mean_absolute_difference_in_changes_between_members_as_percent_of_their_mean_size": 14.6}, "r²SCAN-D4 against ωB97M-V": {"on_each_member's_sign": {"agree": 3, "disagree": 0}, "on_each_pair's_order": {"agree": 2, "disagree": 0, "too_close_to_tell": 1}, "mean_difference": -35.6, "mean_absolute_difference_as_percent_of_the_mean_size": 32.5, "mean_absolute_difference_in_changes_between_members_as_percent_of_their_mean_size": 41.9}, "LC-ωPBE-D3(BJ) against ωB97M-V": {"on_each_member's_sign": {"agree": 3, "disagree": 0}, "on_each_pair's_order": {"agree": 3, "disagree": 0}, "mean_difference": 19.5, "mean_absolute_difference_as_percent_of_the_mean_size": 17.8, "mean_absolute_difference_in_changes_between_members_as_percent_of_their_mean_size": 0.8}, "CCSD(T) against ωB97M-V": {"on_each_member's_sign": {"agree": 3, "disagree": 0}, "on_each_pair's_order": {"agree": 3, "disagree": 0}, "mean_difference": 3.93, "mean_absolute_difference_as_percent_of_the_mean_size": 4.0, "mean_absolute_difference_in_changes_between_members_as_percent_of_their_mean_size": 15.4}, "ωB97M-V in C-PCM against ωB97M-V": {"on_each_member's_sign": {"agree": 3, "disagree": 0}, "on_each_pair's_order": {"agree": 3, "disagree": 0}, "mean_difference": 5.0, "mean_absolute_difference_as_percent_of_the_mean_size": 4.6, "mean_absolute_difference_in_changes_between_members_as_percent_of_their_mean_size": 17.3}}}, {"quantity": "the free energy of the whole reaction with the neutral reagent, between separate molecules with no explicit water at 25 °C, in kJ/mol", "methods_and_checks": ["Each cluster is a free molecule, whose name gives the bond that breaks after a dash, or as atoms 1 and 2 of its SMILES, and one step's rate isn't a film's etch rate. The functionals' values are def2-TZVPD single points by PySCF 2.15.1, in SMD water unless another continuum is named, on B3LYP-D4's structures, which a learned potential proposed, and with B3LYP-D4's vibrations. Any CCSD(T) is Psi4 1.11's DLPNO, with MP2's correction to the basis limit and ωB97M-V's solvation. The separate reactants are the cluster alone, and the etchant with its waters, each at 1 mol/L but for water, which is pure.", "Against eight measured equilibria, ωB97M-V's net reactions are 28 kJ/mol (109%) too favourable for the four in which HF replaces a borate's OH, and 6 (47%) off on average for the rest."], "members": [{"member": "SiH₂(SiH₃)–SiH₃", "ωB97M-V": -490.0, "PBE0-D3(BJ)": -463.2, "r²SCAN-D4": -476.5, "LC-ωPBE-D3(BJ)": -479.0, "CCSD(T)": -498.5, "ωB97M-V in C-PCM": -492.0}, {"member": "SiH(SiH₃)(OH)–SiH₃", "ωB97M-V": -527.4, "PBE0-D3(BJ)": -500.0, "r²SCAN-D4": -514.3, "LC-ωPBE-D3(BJ)": -516.2, "CCSD(T)": -536.5, "ωB97M-V in C-PCM": -529.4}, {"member": "Si(SiH₃)(OH)₂–SiH₃", "ωB97M-V": -546.1, "PBE0-D3(BJ)": -519.1, "r²SCAN-D4": -534.9, "LC-ωPBE-D3(BJ)": -534.3, "CCSD(T)": -556.0, "ωB97M-V in C-PCM": -548.6}], "agreement": {"margin": 4.0, "all methods": {"on_each_member's_sign": {"agree": 3, "disagree": 0}, "on_each_pair's_order": {"agree": 3, "disagree": 0}}, "PBE0-D3(BJ) against ωB97M-V": {"on_each_member's_sign": {"agree": 3, "disagree": 0}, "on_each_pair's_order": {"agree": 3, "disagree": 0}, "mean_difference": 27.1, "mean_absolute_difference_as_percent_of_the_mean_size": 5.2, "mean_absolute_difference_in_changes_between_members_as_percent_of_their_mean_size": 1.1}, "r²SCAN-D4 against ωB97M-V": {"on_each_member's_sign": {"agree": 3, "disagree": 0}, "on_each_pair's_order": {"agree": 3, "disagree": 0}, "mean_difference": 12.6, "mean_absolute_difference_as_percent_of_the_mean_size": 2.4, "mean_absolute_difference_in_changes_between_members_as_percent_of_their_mean_size": 4.1}, "LC-ωPBE-D3(BJ) against ωB97M-V": {"on_each_member's_sign": {"agree": 3, "disagree": 0}, "on_each_pair's_order": {"agree": 3, "disagree": 0}, "mean_difference": 11.3, "mean_absolute_difference_as_percent_of_the_mean_size": 2.2, "mean_absolute_difference_in_changes_between_members_as_percent_of_their_mean_size": 1.4}, "CCSD(T) against ωB97M-V": {"on_each_member's_sign": {"agree": 3, "disagree": 0}, "on_each_pair's_order": {"agree": 3, "disagree": 0}, "mean_difference": -9.17, "mean_absolute_difference_as_percent_of_the_mean_size": 1.8, "mean_absolute_difference_in_changes_between_members_as_percent_of_their_mean_size": 2.5}, "ωB97M-V in C-PCM against ωB97M-V": {"on_each_member's_sign": {"agree": 3, "disagree": 0}, "on_each_pair's_order": {"agree": 3, "disagree": 0}, "mean_difference": -2.17, "mean_absolute_difference_as_percent_of_the_mean_size": 0.4, "mean_absolute_difference_in_changes_between_members_as_percent_of_their_mean_size": 0.9}}}]}